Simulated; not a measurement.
{"formula": "Y2AuZn3", "space_group": "Fmmm", "property": "Bader charges", "method": {"name": "r²SCAN, with Bader's analysis of the density", "program": "our DFT code", "known_error": "In our tests on over 100 crystals, our DFT code's and VASP's mean charges of an element differed by 0.01 e in the median, and by about 0.3 e at most, in perchlorates, where our DFT code's match a calculation with all the electrons."}, "notes": ["Sites are numbered by element in the order of the structure's list, and are given only where an element's atoms differ by 0.05 e or more.", "A Bader charge is not an oxidation state: in a salt it's usually smaller, and in an alloy it also counts how the atoms share the space.", "Our own script averages the atoms' charges, and gives any maximum of the density on a bond between two like atoms of a non-metal or metalloid to those atoms.", "Electrons between the atoms, as in an electride, count as an atom's unless the density has a maximum there.", "The values leave out spin–orbit coupling."], "structure": {"cell": {"a": 7.027, "b": 8.916, "c": 15.504}, "sites": [["Y", "8f", 0.25, 0.25, 0.25], ["Y", "8g", 0.2451, 0, 0], ["Au", "8i", 0, 0, 0.1671], ["Zn", "8i", 0, 0, 0.3368], ["Zn", "16m", 0, 0.2454, 0.4184]], "relaxed_in": "r²SCAN", "starting_structure": "a calculated one from the Alexandria database"}, "values": {"mean_charges_e": {"Y": 1.7, "Au": -1.61, "Zn": -0.6}, "charges_of_unlike_sites_e": {"Y1": 1.73, "Y2": 1.68, "Zn1": -0.54, "Zn2": -0.63}, "mean_basin_volumes_Å3": {"Y": 16.0, "Au": 28.7, "Zn": 20.3}}, "ground_state": {"method": "r²SCAN", "program": "our DFT code", "energy_above_hull_meV_per_atom": 13, "magnetic_order": "none"}, "run_times": {"this_property": ["Our DFT code, r²SCAN single point with Bader charges (12 atoms, 384 k-points): 13 s on 16 vCPUs (AMD EPYC)."]}}